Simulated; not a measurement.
{"formula": "Sr2As", "space_group": "I4/mmm", "property": "phonon spectrum", "method": {"name": "harmonic phonons by finite displacements in r²SCAN+rVV10", "program": "The DFT code for the forces and phonopy 4.13 for the interpolation, with our own scripts for the force constants and sums", "known_error": "In our tests on crystals that r²SCAN makes metals without moments, the entropy at 298 K was typically 2% from the measured one and at worst 13% too low (13 crystals), the highest optical frequency at Γ, without any longitudinal shift, typically 4% and at worst 14% (14), and the zone's boundary wasn't tested."}, "notes": ["The force constants are from frozen waves at 10 distinct wavevectors, on a superlattice that is at least 13 Å across. The softest waves were calculated again with more k-points.", "The electrons are smeared by 0.15 eV, which weakens any anomaly that comes from the Fermi surface.", "The sums over the modes are given whether or not the crystal survives to each temperature, and leave out anharmonicity, thermal expansion and the electrons' part.", "The k-points can move a metal's low modes far: in our tests a denser mesh raised one by half in one metal, and made a large imaginary one real in another.", "An instability that the Fermi surface causes between the calculated wavevectors could be missed, as could a weak one to a uniform strain.", "The Debye temperature is that of a Debye spectrum with the same mean frequency, and can lie far from the usual one, which rests on the sound waves.", "The dispersion's lines are in the reciprocal axes of the conventional cell, and run from Γ up to the wave that doubles the primitive cell. A point with * is interpolated, which is least sure for the lowest branches, and can make a real mode imaginary.", "Wavevectors q are in the reciprocal axes of the conventional cell."], "caution": "Some of these results are doubtful; see the notes after them.", "values": {"has_imaginary_modes": false, "highest_frequency_cm-1": 174, "optical_frequencies_at_gamma_cm-1": [58, 61, 61, 80, 80, 91, 91, 106, 106, 127, 136, 149, 149, 152, 158], "frequencies_at_zone_boundary_cm-1": {"q = (1/2, 1/2, 0)": [24, 47, 58, 60, 63, 93, 98, 98, 103, 107, 108, 109, 115, 116, 144, 147, 164, 174], "q = (0, 0, 1)": [38, 38, 48, 48, 59, 84, 84, 86, 86, 86, 93, 106, 106, 130, 149, 149, 164, 167], "q = (1/2, 0, 1/2)": [54, 64, 65, 68, 74, 81, 87, 91, 105, 110, 114, 118, 121, 134, 137, 141, 151, 155]}, "dispersion_cm-1": {"(ζ, 0, 0)": {"ζ = 0": [0, 0, 0, 58, 61, 61, 80, 80, 91, 91, 106, 106, 127, 136, 149, 149, 152, 158], "ζ = 1/4*": [37, 42, 61, 63, 71, 73, 78, 88, 91, 101, 109, 115, 119, 136, 145, 149, 152, 155], "ζ = 1/2": [52, 64, 69, 70, 74, 76, 91, 94, 98, 111, 112, 118, 125, 134, 136, 141, 149, 157], "ζ = 3/4*": [40, 54, 55, 66, 70, 80, 82, 90, 96, 101, 106, 108, 114, 131, 143, 145, 159, 162], "ζ = 1": [38, 38, 48, 48, 59, 84, 84, 86, 86, 86, 93, 106, 106, 130, 149, 149, 164, 167]}, "(ζ, ζ, 0)": {"ζ = 0": [0, 0, 0, 58, 61, 61, 80, 80, 91, 91, 106, 106, 127, 136, 149, 149, 152, 158], "ζ = 1/8*": [28, 30, 44, 60, 60, 75, 76, 87, 93, 94, 105, 112, 124, 135, 140, 152, 155, 157], "ζ = 1/4": [47, 52, 59, 62, 67, 72, 99, 99, 102, 102, 104, 115, 117, 127, 130, 151, 154, 167], "ζ = 3/8*": [37, 53, 55, 61, 81, 83, 86, 104, 105, 106, 107, 112, 116, 119, 141, 148, 159, 171], "ζ = 1/2": [24, 47, 58, 60, 63, 93, 98, 98, 103, 107, 108, 109, 115, 116, 144, 147, 164, 174]}, "(0, 0, ζ)": {"ζ = 0": [0, 0, 0, 58, 61, 61, 80, 80, 91, 91, 106, 106, 127, 136, 149, 149, 152, 158], "ζ = 1/4*": [11, 11, 24, 59, 60, 60, 80, 80, 90, 90, 106, 106, 126, 136, 149, 149, 149, 162], "ζ = 1/2": [22, 22, 47, 57, 57, 59, 81, 81, 89, 89, 106, 106, 121, 132, 149, 149, 154, 166], "ζ = 3/4*": [32, 32, 52, 52, 59, 69, 82, 82, 87, 87, 106, 106, 108, 130, 149, 149, 161, 167], "ζ = 1": [38, 38, 48, 48, 59, 84, 84, 86, 86, 86, 93, 106, 106, 130, 149, 149, 164, 167]}}, "density_of_states": {"bin_width_cm-1": 10, "percent_of_modes": [0, 0, 1, 2, 5, 7, 8, 7, 8, 11, 13, 8, 6, 5, 6, 9, 4, 1]}, "mean_frequency_cm-1": 101, "mean_frequency_by_element_cm-1": {"Sr": 97, "As": 109}, "debye_temperature_of_the_mean_frequency_K": 194, "widest_gap_cm-1": 0, "zero_point_energy_meV_per_atom": 18.8, "vibrational_free_energy_meV_per_atom": {"50 K": 18, "100 K": 10, "200 K": -19, "298 K": -60, "600 K": -230, "1000 K": -517}, "vibrational_entropy_J_per_K_mol_atoms": {"50 K": 7.7, "100 K": 19.7, "200 K": 35.3, "298 K": 44.9, "600 K": 62.1, "1000 K": 74.8}, "isochoric_heat_capacity_J_per_K_mol_atoms": {"50 K": 13.2, "100 K": 20.7, "200 K": 23.8, "298 K": 24.4, "600 K": 24.8, "1000 K": 24.9}, "isochoric_specific_heat_at_298_K_J_per_g_K": 0.293, "mean_on_site_force_constant_N_per_m": {"Sr": 56, "As": 57}, "rms_displacement_along_one_axis_at_298_K_Å": {"Sr": 0.126, "As": 0.107}, "rms_displacement_along_one_axis_at_0_K_Å": {"Sr": 0.049, "As": 0.048}, "rms_displacement_by_axis_at_298_K_Å": {"Sr": {"c": 0.119, "perpendicular to c": 0.129}, "As": {"c": 0.09, "perpendicular to c": 0.115}}}, "structure": {"cell": {"a": 4.798, "c": 16.828}, "sites": [["Sr", "4c", 0, 0.5, 0], ["Sr", "4e", 0, 0, 0.181], ["As", "4e", 0, 0, 0.3663]], "relaxed_in": "r²SCAN+rVV10", "starting_structure": "a calculated one from the Materials Project"}, "ground_state": {"method": "r²SCAN+rVV10", "program": "dft", "energy_above_hull_meV_per_atom": 87, "magnetic_order": "none"}, "notes_on_the_results": {"notes": ["The zone's boundary is listed only where a wave doubles the cell. The softest mode there has 97% of its kinetic energy on Sr. Sr moves furthest.", "The spectrum has no gap wider than 6 cm⁻¹.", "It's calculated as a metal, without LO–TO splitting, so if the real crystal has a gap, the top of each band of modes may be too low."]}, "run_times": {"this_property": ["r²SCAN+rVV10 single point (6 atoms, 512 k-points): 14 s on 4 vCPUs (AMD EPYC).", "r²SCAN+rVV10 single point, 44 runs: from 10 s (6 atoms, 1,152 k-points) to 96 s (24 atoms, 128 k-points) on 16 vCPUs (AMD EPYC), summing to 43 min.", "phonopy, phonon spectrum and thermal properties from given force constants (6 atoms): 1 s on 4 vCPUs (Intel Xeon).", "phonopy, phonon density of states from given force constants (6 atoms): 1 s on 4 vCPUs (Intel Xeon).", "phonopy, phonon dispersion from given force constants (6 atoms): 2 s on 4 vCPUs (Intel Xeon).", "Together these used 11 vCPU-hours."]}}